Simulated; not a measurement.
{"formula": "GdScO3", "space_group": "Pnma", "property": "relaxed structure and ground state", "method": {"name": "r²SCAN0", "program": "dft", "in_general": "The crystal is relaxed with density functional theory in a plane-wave PAW code, using r²SCAN0, a hybrid of r²SCAN with a quarter of exact exchange, with spin. DFT starts from a learned potential's guess (PET-MAD or PET-OMat) where that lies near the starting structure, and from the starting structure too where the guess goes far. A few collinear magnetic orders are tried wherever a moment survives, and the relaxation keeps the starting symmetry unless such an order lowers it. All this is at 0 K, for perfectly ordered crystals, without zero-point energy, spin–orbit coupling, a Hubbard U or long-range dispersion forces. Here r²SCAN relaxes each crystal first and searches its magnetic orders. r²SCAN0 then relaxes it again on a coarser k-mesh, and its energy is corrected to the usual mesh by the change that r²SCAN shows between the two. In HSE06, where we tested it, that leaves an error of about 2 meV per atom in an insulator, and up to 20 in a metal. Where both functionals give a crystal no moments and a gap of over 0.15 eV, and r²SCAN shows that the coarser mesh displaces its structure, that is corrected in the same way."}, "structure": {"cell": {"a": 5.73, "b": 7.914, "c": 5.464}, "sites": [["Gd", "4c", 0.0604, 0.25, 0.4823], ["Sc", "4a", 0, 0, 0], ["O", "4c", 0.4499, 0.25, 0.6207], ["O", "8d", 0.1958, 0.5632, 0.6935]], "relaxed_in": "r²SCAN0", "starting_structure": "a measured one from the Crystallography Open Database", "before_relaxation": {"space_group": "Pnma", "cell": {"a": 5.742, "b": 7.926, "c": 5.482}, "sites": [["Gd", "4c", 0.0594, 0.25, 0.4839], ["Sc", "4a", 0, 0, 0], ["O", "4c", 0.4494, 0.25, 0.6201], ["O", "8d", 0.1956, 0.5623, 0.6927]]}}, "values": {"volume_Å3_per_atom": 12.39, "density_g_per_cm3": 6.71, "formation_energy_eV_per_atom": -3.859, "band_gap_eV": 7.41, "least_direct_gap_eV": 7.41, "magnetic_order": "antiferromagnetic", "net_spin_moment_μB_per_formula_unit": 0.0, "largest_atomic_spin_moment_μB": 6.89}, "measured": ["Measured at an unlisted temperature: a = 5.742 Å, b = 7.926 Å and c = 5.482 Å (Zhurnal Neorganicheskoi Khimii 32, 2087, 1987; COD 1539552). The relaxed volume is 0.7% smaller. In the measured cell, the relaxed fractional coordinates put every atom within 0.01 Å of its measured place."], "notes_on_the_results": {"notes": ["Relaxed GdScO₃: space group Pnma, 20 atoms in the primitive cell, 12.39 Å³ per atom, 6.71 g/cm³", "Neighbours: Gd has 8 O at 2.26 to 2.84 Å [1 more O at 3.36 Å]. Sc has 6 O (2 at 2.08, 2 at 2.10 and 2 at 2.11 Å) [ScO₆ octahedron]. O1 has 2 Sc at 2.11 Å and 2 Gd at 2.26 and 2.36 Å. O2 has 2 Sc at 2.08 and 2.10 Å and 3 Gd (1 at 2.29, 1 at 2.57 and 1 at 2.84 Å). The shortest Gd–Sc distance is 3.20 Å, Gd–Gd 3.83 Å and Sc–Sc 3.96 Å.", "Formation energy: −3.859 eV per atom, from hcp Gd (space group P6_3/mmc, antiferromagnetic in the lowest state that our search found in r²SCAN0, unlike the real metal), hcp Sc (space group P6_3/mmc, ferromagnetic in the lowest state that our search found in r²SCAN0, unlike the real metal) and O₂ molecules.", "Magnetism: antiferromagnetic, with no net moment. Spins are opposed in all of the Gd–Gd pairs at 3.83 Å and in all at 4.02 Å. The spins form alternating (110) layers, 2.3 Å apart. The pairs that O bridges at over 140° are Gd–O–Gd at 5.28 Å (154°), all parallel. The moments within atomic spheres, whose radii are about 0.4 of each atom's shortest bond and so grow with it, are Gd ±6.89 μB. r²SCAN searched the magnetic orders from 14 collinear starts, and its best with opposed spins was then relaxed in r²SCAN0, as were parallel spins. In r²SCAN0 it lies 0.8 meV per Gd below them, which is too little to rank them. In r²SCAN itself, the best order with opposed spins lies 1.6 meV per Gd below parallel spins.", "r²SCAN had relaxed the crystal to 12.51 Å³ per atom.", "Band gap (r²SCAN0): 7.41 eV, direct, at Γ. On this structure r²SCAN's gap is 4.64 eV, and direct."]}, "run_times": {"this_calculation": ["r²SCAN single point, 10 runs (20 atoms, spin-polarised): from 9 s to 31 s (both of those: 24 k-points, light settings) on 4 vCPUs, summing to 2.9 min.", "r²SCAN single point, 14 runs (spin-polarised): from 9 s (40 atoms, 12 k-points, light settings) to 81 s (20 atoms, 150 k-points) on 16 vCPUs, summing to 5.6 min.", "r²SCAN relaxation (20 atoms, 36 k-points, spin-polarised, 6 steps): 14 s on 16 vCPUs (Intel Xeon).", "r²SCAN0 single point, 2 runs (20 atoms, 18 k-points, spin-polarised): 56 to 65 s each on 16 vCPUs.", "PBEsol+U single point, 2 runs (20 atoms, 18 k-points, spin-polarised): 7 to 9 s each on 4 vCPUs (AMD EPYC).", "r²SCAN0 single point, 2 runs (20 atoms, 18 k-points, spin-polarised): 76 s to 2.9 min each on 16 vCPUs.", "r²SCAN0 relaxation, 2 runs (20 atoms, 18 k-points, spin-polarised, 5 steps): 2.1 to 3.0 min each on 16 vCPUs (Intel Xeon).", "r²SCAN single point with band energies, 2 runs (20 atoms, 150 k-points, spin-polarised): 44 s (bands at 5 k-points) and 55 s (bands at 74 k-points) on 16 vCPUs (Intel Xeon).", "r²SCAN0 single point with band energies (20 atoms, 24 k-points, bands at 1 k-point, spin-polarised): 1.7 min on 16 vCPUs (Intel Xeon).", "Together these used 5.7 vCPU-hours."]}}